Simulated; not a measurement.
{"formula": "BaNiFeF7", "space_group": "Cc", "property": "spontaneous polarisation and its reversal", "method": {"name": "r²SCAN+U (U = 2.4 eV on Ni and 2.5 eV on Fe), by the Berry phase along a path from a relaxed non-polar structure, at 0 K", "program": "The DFT code, with our own scripts for that structure, the path, the branch and the barrier", "known_error": "In our tests on 22 ferroelectric phases, the polarisation at 0 K was typically 28% from the one measured at finite temperature and usually too high, by half or more in all five with barriers under 5 meV per atom. At worst it was 6.6 times the measured one in SrBi₂Ta₂O₉ and 3.5 times in Sn₂P₂S₆, or 1.9 and 2.3 times other published values, which we took up only after seeing those misses. No measurement tests the barrier or the field."}, "notes": ["The polarisation by this route is the change from the reference, a non-polar structure halfway to the reversed crystal, on the one branch that the Berry phase follows over 11 points of a path from there to the crystal, which are interpolated and not relaxed. It is the charge that this route carries, and one that moves other atoms, or turns whole molecules, can give another size or the opposite sign.", "The components add as vectors along the cell's oblique axes, and so aren't projections.", "The reference was relaxed with its symmetry held, and is given with its own axes, origin and order of sites.", "The ideal field comes from the path's steepest slope of the energy against the polarisation, with the whole crystal turning over at once. Real crystals switch at far lower fields, by moving the walls between domains, if they don't break down first.", "References were sought only in the cell of the crystal's magnetic order. An antipolar order that needs a larger cell wasn't tried, and could lie far lower, even below the crystal.", "The remaining notes are on the crystal's structure and ground state.", "In our tests on five chlorides and bromides, the gap in r²SCAN with a U was up to 1.5 eV too narrow. We have tested no fluoride, whose gap may be several eV too narrow.", "r²SCAN+U can choose the wrong magnetic order, or give one to a crystal that really has none."], "caution": "Some of these results are doubtful; see the notes after them.", "structure": {"cell": {"a": 10.822, "b": 9.839, "c": 5.569, "beta": 117.77}, "sites": [["Ba", "4a", 0, 0.1808, 0], ["Ni", "4a", 0.1925, 0.3968, 0.6271], ["Fe", "4a", 0.3164, 0.1139, 0.8651], ["F", "4a", 0.0018, 0.3085, 0.507], ["F", "4a", 0.1271, 0.4415, 0.2412], ["F", "4a", 0.139, 0.0415, 0.7683], ["F", "4a", 0.2581, 0.2796, 0.9809], ["F", "4a", 0.2576, 0.2119, 0.5267], ["F", "4a", 0.3745, 0.0461, 0.2374], ["F", "4a", 0.3807, 0.4586, 0.7348]], "relaxed_in": "r²SCAN+U (U = 2.4 eV on Ni and 2.5 eV on Fe)", "starting_structure": "a calculated one from the Open Quantum Materials Database"}, "values": {"spontaneous_polarisation_μC_per_cm2": null, "switching_barrier_upper_bound_meV_per_atom": 172, "polar_well_depth_upper_bound_meV_per_atom": 132, "ideal_switching_field_upper_bound_MV_per_cm": 1114, "polarisation_by_this_route_μC_per_cm2": 5.7, "its_components_along_the_axes_μC_per_cm2": {"a": 4.4, "c": 6.2}, "quanta_between_branches_μC_per_cm2": {"a": 66.1, "c": 34.0}, "shifts_along_the_polarisation_Å": {"Ba": -0.01, "Ni": -0.68, "Fe": 0.65, "F1": 0.02, "F2": -0.44, "F3": -0.38, "F4": 0.19, "F5": -0.14, "F6": 0.41, "F7": 0.34}, "reference_band_gap_eV": 2.07, "reference_energy_above_the_crystal_meV_per_atom": 132, "reference_structure": {"space_group": "C2/c", "cell": {"a": 11.879, "b": 9.711, "c": 5.175, "beta": 115.46}, "sites": [["Ba", "4c", 0.25, 0.25, 0], ["Ni", "4e", 0, 0.0783, 0.25], ["Fe", "4e", 0, 0.4049, 0.25], ["F", "4d", 0.25, 0.25, 0.5], ["F", "8f", 0.0284, 0.2587, 0.0435], ["F", "8f", 0.1106, 0.4781, 0.6417], ["F", "8f", 0.1117, 0.0427, 0.6619]]}}, "ground_state": {"method": "r²SCAN+U", "program": "dft", "energy_above_hull_meV_per_atom": 12, "magnetic_order": "antiferromagnetic"}, "notes_on_the_results": {"notes": ["The polarisation is given as this route's and not as the crystal's, since the route carries so little charge for its barrier that a field is unlikely to drive it.", "The shifts of the crystal's sites run from the reference to the crystal, and are measured from the mean of the F atoms. The largest shift in any direction is 0.90 Å, of F.", "The path has a hump, 57% of the way from the crystal to the reference. It may be far smaller or absent on a better path, and another route could be easier. Without the hump, the barrier would be the reference's own height.", "The path has a gap at every point that was calculated.", "The search went on to far references, which take a large shear, or a shift of over 1.2 Å for some atom or 0.56 Å as a root mean square, but any that DFT was given couldn't be relaxed, or changed too far as it relaxed.", "Of three far references that were found, DFT was given only the nearest two."]}, "run_times": {"this_property": ["r²SCAN+U relaxation, 6 runs (40 atoms, spin-polarised): from 25 s (16 k-points, 2 steps) to 3.7 min (20 k-points, 21 steps) on 16 vCPUs (Intel Xeon), summing to 8.9 min.", "r²SCAN+U single point, 3 runs (40 atoms, spin-polarised): from 46 s (60 k-points) to 78 s (84 k-points) on 16 vCPUs (Intel Xeon), summing to 3.2 min.", "r²SCAN+U single point with band energies, 2 runs (40 atoms, 72 k-points, spin-polarised): 28 s (bands at 15 k-points) and 2.1 min (bands at 54 k-points) on 16 vCPUs.", "r²SCAN+U single point with Berry-phase polarisation, 14 runs (40 atoms, 45 k-points, spin-polarised): 32 to 70 s each on 16 vCPUs (Intel Xeon), summing to 12 min.", "The learned potential PET-OMat, screening of polarisation-switching paths (40 atoms, 3 paths): 41 s on 4 vCPUs (AMD EPYC).", "Together these used 7.2 vCPU-hours."]}}